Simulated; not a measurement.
{"what": "The passage of one Co atom through monolayer 1H-WSe₂ with two neighbouring Se vacancies in the upper face.", "series": ["Metals through monolayer 1H-WSe₂ with two neighbouring Se vacancies in the upper face (the metal changes)", "Co through openings in monolayer 1H-WSe₂ (the opening changes)"], "method": "Plane-wave PAW DFT in our DFT code, with a smooth cutoff about 510 eV, Gaussian smearing of 0.01 eV, a dipole correction and a search for lower electronic states at each minimum and top. Structures, and every value that names no other method, are from r²SCAN+rVV10 on Γ alone, at its own lattice constant. The values of HSE06+rVV10, rev-vdW-DF2, RPBE are single points at those structures, and not their own minima or saddles. HSE06's rVV10 has our DFT code's own fitted damping. RPBE has no dispersion. Each value under energies includes the change that r²SCAN+rVV10 gave on a Γ-centred 3×3 k-mesh. The periodic cell is neutral, with one guest, and the sheet free-standing, with no substrate, metal film or field. Energies are static, with no zero-point or thermal terms, and with collinear spin and no spin–orbit coupling.", "search": "The learned potential PET-MAD-S 1.6 proposed the structures: it dropped the atom on up to ten spots of each face (or of one, where they're alike) and put it at 16 random places in the sheet, all within 2.3 Å of the defect's middle, and relaxed 14 ways through, of which 3 had their minima relaxed in DFT. The minima and tops given here were then relaxed in r²SCAN+rVV10, with every atom free and the cell fixed, the tops by a climbing elastic band. The atom was also dropped into the widest channel, and straight over the potential's best landing, in r²SCAN+rVV10 itself. The path is the lowest over all those hops, which may be joined through copies by symmetry. Hops that looked far lower than the highest weren't climbed. No path was tried on which the atom stays behind in place of one of the sheet's, so a lower route may exist.", "lab_check": "The barriers are unchecked, as we found no measured one for a metal's passage through a known opening. Against related measurements, mostly on supported sheets or bulk crystals, r²SCAN+rVV10 missed two of our marks. Taking a top under the free atom's energy plus 0.3 eV as passable, it gave 4 of 5 reported outcomes (3 of them inferred with DFT's help), but not the only one that was blocked, Au at bilayer silica. For K on graphene it gave a binding 46% (0.46 eV) stronger, and a height just over 7% lower, than those on graphite, against marks of 25% and 7%. It met our marks on 6 bond lengths in graphene's holes (1.2% off on average; 4 are EXAFS fits of N-doped carbon powders) and on adatoms' sites and magnetism (5 of 6 right, but not Co's site).", "known_errors": "The search can miss a lower path or minimum. A second one, with other random starts and twice the effort, moved 5 of 58 random cases' barriers by over 0.1 eV: one down by 0.4 eV (53%), and four up by 8 to 14%. Another learned potential led DFT to a barrier over 0.1 eV lower in 2 of 27 (by 4 to 5%), and to such a deeper minimum in 1 of 28 (by 7% of its binding). Cells about twice as large moved 10 barriers by 0.05 eV on average (1.5% of their mean, but 45% of the smallest), and their binding energies by up to 7%, though the cases that depend most on the k-mesh weren't among them. In 4 cases VASP, on the same structures, differed by up to 0.02 eV in the barrier (at most 8%) and up to 0.13 eV in the binding energy (29% of that one).", "definitions": "A minimum counts if the guest has pulled none of the sheet's atoms from its place and lies within 3.1 Å of the defect's axis, or else only where no other was found. A landing is the lowest such one that an atom dropped from that side relaxed into, which can lie within the sheet, or at which the proposed paths stopped at over 2.2 Å from the middle on that side, if the way from there has the same top. A barrier is the path's top over that landing, so it leaves out the energy to get away again afterwards. The binding energy is the free atom's and the empty sheet's, less that of the deepest minimum that counts, which needn't lie on the path. A height is over the sheet's middle plane, as that lies about the atom. The solid metal is hcp Co.", "empty_sheet": {"cell": "W27Se52", "unstrained_lattice_constant_A": 3.299, "faces_are_alike": false, "widest_straight_channel_radius_to_the_nuclei_A": 1.67, "cell_moment_muB": {"r²SCAN+rVV10": 0.0, "HSE06+rVV10": 0.0, "rev-vdW-DF2": 0.0, "RPBE": 0.0}, "highest_filled_and_lowest_empty_level_from_the_upper_vacuum_eV": {"r²SCAN+rVV10": [-5.39, -4.25], "HSE06+rVV10": [-5.62, -4.1]}, "about": "This is the lowest form that was found from starts near the plain cut. One whose atoms have hopped to other sites could be lower.", "largest_move_as_the_opening_relaxed_A": 0.35}, "free_atom_moment_muB": {"r²SCAN+rVV10": 3.0, "HSE06+rVV10": 3.0, "rev-vdW-DF2": 3.0, "RPBE": 3.0}, "outcome": "In r²SCAN+rVV10 the cell's moment is 1 μB at the upper landing and 3 at the top, so the barrier assumes that the spin changes freely on the way.", "energies": {"barrier_from_above_eV": {"r²SCAN+rVV10": 2.9, "HSE06+rVV10": 2.39, "rev-vdW-DF2": 3.27, "RPBE": 2.86}, "barrier_from_below_eV": {"r²SCAN+rVV10": 1.01, "HSE06+rVV10": 0.74, "rev-vdW-DF2": 1.23, "RPBE": 0.98}, "binding_energy_eV": {"r²SCAN+rVV10": 4.03, "HSE06+rVV10": 3.21, "rev-vdW-DF2": 4.29, "RPBE": 3.41}, "top_over_the_free_atom_eV": {"r²SCAN+rVV10": -1.13, "HSE06+rVV10": -0.82, "rev-vdW-DF2": -1.02, "RPBE": -0.55}, "deepest_minimum_over_the_solid_metal_eV": {"r²SCAN+rVV10": 0.86}, "top_over_the_solid_metal_eV": {"r²SCAN+rVV10": 3.77}, "deepest_minimum_over_an_adatom_on_the_perfect_sheet_eV": {"r²SCAN+rVV10": -2.32, "HSE06+rVV10": -2.42, "rev-vdW-DF2": -2.22, "RPBE": -2.11}, "top_over_an_adatom_on_the_perfect_sheet_eV": {"r²SCAN+rVV10": 0.59, "HSE06+rVV10": -0.03, "rev-vdW-DF2": 1.05, "RPBE": 0.75}}, "agreement": {"barrier_from_above": "The 4 functionals span 0.88 eV (30% of r²SCAN+rVV10's value), and agree on the sign.", "binding_energy": "The 4 functionals span 1.08 eV (27% of r²SCAN+rVV10's value), and agree on the sign.", "top_over_the_free_atom": "The 4 functionals span 0.58 eV (51% of r²SCAN+rVV10's value), and agree on the sign."}, "rates": {"about": "log₁₀ of the passages a second of an atom at the upper landing, by Arrhenius's law with an assumed, and not calculated, attempt frequency of 10¹³ per second. It leaves out getting away on the far side, and the atom's leaving by easier ways.", "at_100_C": {"r²SCAN+rVV10": -26.2, "HSE06+rVV10": -19.3, "rev-vdW-DF2": -31.2, "RPBE": -25.6, "spread_in_decades": 11.9}, "at_400_C": {"r²SCAN+rVV10": -8.7, "HSE06+rVV10": -4.9, "rev-vdW-DF2": -11.5, "RPBE": -8.4, "spread_in_decades": 6.6}}, "landing_from_above": {"height_A": 1.39, "nearest_neighbours_A": {"W": [2.34, 2.37, 2.72], "Se": [2.5]}, "guest_hirshfeld_moment_muB": 1.45, "guest_bader_charge_e": -0.02, "largest_move_of_a_sheet_atom_A": 0.26, "cell_moment_muB": {"r²SCAN+rVV10": 1.0, "HSE06+rVV10": 1.0, "rev-vdW-DF2": 1.0, "RPBE": 1.0}, "highest_filled_and_lowest_empty_level_from_the_upper_vacuum_eV": {"r²SCAN+rVV10": [-5.17, -4.23], "HSE06+rVV10": [-5.38, -4.07]}}, "landing_from_below": {"height_A": -2.68, "nearest_neighbours_A": {"Se": [2.27, 2.27, 2.31], "W": [2.65]}, "guest_hirshfeld_moment_muB": 1.72, "guest_bader_charge_e": 0.5, "largest_move_of_a_sheet_atom_A": 0.18, "cell_moment_muB": {"r²SCAN+rVV10": 1.0, "HSE06+rVV10": 1.0, "rev-vdW-DF2": 1.0, "RPBE": 1.0}, "highest_filled_and_lowest_empty_level_from_the_upper_vacuum_eV": {"r²SCAN+rVV10": [-4.85, -4.3], "HSE06+rVV10": [-5.03, -4.15]}}, "top_of_the_path": {"height_A": -3.56, "nearest_neighbours_A": {"Se": [2.44, 2.45]}, "guest_hirshfeld_moment_muB": 2.47, "guest_bader_charge_e": 0.3, "largest_move_of_a_sheet_atom_A": 0.03, "cell_moment_muB": {"r²SCAN+rVV10": 3.0, "HSE06+rVV10": 1.0, "rev-vdW-DF2": 3.0, "RPBE": 3.0}, "highest_filled_and_lowest_empty_level_from_the_upper_vacuum_eV": {"r²SCAN+rVV10": [-4.41, -4.25], "HSE06+rVV10": [-4.68, -4.25]}, "energy_of_bending_the_sheet_alone_eV": 0.02}, "path": {"about": "From above to below, in r²SCAN+rVV10, without the finer mesh. Energies count from the landing from above, and the images' include the smearing's entropy.", "steps": [{"minimum_eV": 0.0, "height_A": 1.39, "nearest_neighbours_A": {"W": [2.34, 2.37, 2.72], "Se": [2.5]}}, {"hop": "climbed", "top_eV": 2.1, "images_height_A": [1.39, 1.06, 0.62, 0.25, -0.04, -0.06, -0.14, -0.24], "images_eV": [0.0, 0.27, 1.15, 1.96, 2.1, 1.99, 2.09, 2.05], "images_cell_moment_muB": [1.0, 1.0, 1.0, 1.0, 1.0, 1.0, 1.0, 1.0], "its_dips_relaxed": [{"minimum_eV": 1.99, "height_A": -0.05, "nearest_neighbours_A": {"W": [2.24, 2.42, 2.7, 2.92], "Se": [2.24, 2.37, 2.52]}}]}, {"minimum_eV": 2.05, "height_A": -0.24, "nearest_neighbours_A": {"W": [2.21, 2.46, 2.66, 3.0], "Se": [2.24, 2.3, 2.46]}}, {"hop": "climbed", "top_eV": 2.48, "images_height_A": [-0.24, -0.08, -0.36, -0.86, -1.17, -1.22], "images_eV": [2.05, 2.0, 2.35, 2.48, 2.32, 2.07], "images_cell_moment_muB": [1.0, 1.0, 1.0, 1.0, 1.0, 1.0], "its_dips_relaxed": [{"minimum_eV": 1.99, "height_A": -0.05, "nearest_neighbours_A": {"W": [2.23, 2.42, 2.7, 2.92], "Se": [2.24, 2.37, 2.52]}}]}, {"minimum_eV": 2.07, "height_A": -1.22, "nearest_neighbours_A": {"W": [2.17, 2.52, 2.54], "Se": [2.21, 2.24, 2.37]}}, {"hop": "climbed", "top_eV": 2.92, "images_height_A": [-1.22, -1.99, -3.18, -3.24, -2.9, -3.56, -3.23, -3.05, -2.68], "images_eV": [2.07, 2.39, 2.62, 2.77, 2.23, 2.92, 2.66, 2.63, 1.91], "images_cell_moment_muB": [1.0, 1.0, 1.0, 3.0, 3.0, 3.0, 1.0, 3.0, 1.0], "its_dips_relaxed": [{"minimum_eV": 2.05, "height_A": -2.61, "nearest_neighbours_A": {"Se": [2.27, 2.29, 2.29], "W": [2.54]}}]}, {"minimum_eV": 1.91, "height_A": -2.68, "nearest_neighbours_A": {"Se": [2.27, 2.27, 2.31], "W": [2.65]}}], "crosses_this_far_from_the_axis_A": 1.8}, "structures": {"about": "Cartesian positions in Å, from r²SCAN+rVV10, of the guest and of 24 of the sheet's atoms about its way.", "cell": [[14.846, 8.572, 0.0], [-14.846, 8.572, 0.0], [0.0, 0.0, 17.0]], "empty": ["W 2.30 -0.55 -0.15", "Se 3.95 -1.41 1.60", "Se 4.11 -1.41 -1.70", "Se -3.97 1.44 1.63", "Se -4.11 1.45 -1.69", "W -0.72 -0.41 -0.25", "Se 0.80 -1.45 -1.93", "W -2.35 2.32 -0.11", "Se -0.86 1.42 -1.93", "Se -2.41 4.18 1.62", "W 0.68 2.27 -0.15", "Se 2.18 1.26 1.59", "Se 2.45 1.41 -1.73", "Se 0.75 4.13 1.60", "Se 0.83 4.26 -1.70", "W 4.04 2.34 0.04", "W -2.40 -3.26 -0.02", "Se -0.74 -4.16 1.63", "Se -0.80 -4.28 -1.69", "W 0.84 -3.19 -0.11", "Se 2.41 -4.18 1.62", "W -4.03 -0.44 -0.02", "Se -2.20 -1.27 1.57", "Se -2.45 -1.41 -1.76"], "landing_from_above": ["Co -1.32 0.97 1.26", "W 2.32 -0.59 -0.16", "Se 3.97 -1.43 1.59", "Se 4.13 -1.41 -1.72", "Se -3.99 1.47 1.68", "Se -4.14 1.43 -1.68", "W -0.59 -0.64 -0.27", "Se 0.91 -1.51 -2.05", "W -2.48 2.49 -0.13", "Se -0.87 1.38 -1.81", "Se -2.47 4.29 1.63", "W 0.67 2.26 -0.05", "Se 2.23 1.23 1.61", "Se 2.43 1.41 -1.69", "Se 0.72 4.15 1.65", "Se 0.82 4.24 -1.65", "W 4.05 2.33 0.06", "W -2.39 -3.29 -0.04", "Se -0.71 -4.18 1.59", "Se -0.81 -4.31 -1.73", "W 0.85 -3.22 -0.18", "Se 2.42 -4.18 1.58", "W -4.02 -0.44 0.04", "Se -2.20 -1.34 1.66", "Se -2.46 -1.43 -1.74"], "landing_from_below": ["Co 0.88 2.42 -2.86", "W 2.32 -0.64 -0.18", "Se 3.95 -1.43 1.61", "Se 4.14 -1.46 -1.72", "Se -3.95 1.47 1.61", "Se -4.15 1.45 -1.69", "W -0.65 -0.39 -0.29", "Se 0.80 -1.50 -1.97", "W -2.36 2.39 -0.16", "Se -0.99 1.36 -2.04", "Se -2.42 4.20 1.61", "W 0.63 2.24 -0.23", "Se 2.12 1.23 1.51", "Se 2.56 1.32 -1.80", "Se 0.73 4.09 1.52", "Se 0.82 4.42 -1.78", "W 4.04 2.35 0.02", "W -2.39 -3.28 -0.01", "Se -0.72 -4.16 1.64", "Se -0.80 -4.30 -1.67", "W 0.86 -3.21 -0.12", "Se 2.42 -4.19 1.63", "W -4.02 -0.43 -0.02", "Se -2.15 -1.24 1.54", "Se -2.44 -1.43 -1.74"], "top_of_the_path": ["Co 0.06 0.05 -3.74", "W 2.30 -0.53 -0.15", "Se 3.95 -1.41 1.60", "Se 4.11 -1.41 -1.70", "Se -3.97 1.44 1.63", "Se -4.12 1.45 -1.69", "W -0.71 -0.41 -0.24", "Se 0.81 -1.43 -1.94", "W -2.36 2.32 -0.11", "Se -0.84 1.41 -1.93", "Se -2.42 4.18 1.62", "W 0.69 2.26 -0.14", "Se 2.20 1.27 1.59", "Se 2.45 1.42 -1.73", "Se 0.75 4.12 1.60", "Se 0.83 4.27 -1.70", "W 4.06 2.34 0.03", "W -2.39 -3.26 -0.03", "Se -0.74 -4.16 1.62", "Se -0.80 -4.29 -1.69", "W 0.83 -3.20 -0.11", "Se 2.41 -4.19 1.62", "W -4.02 -0.44 -0.03", "Se -2.20 -1.27 1.57", "Se -2.44 -1.41 -1.77"]}, "run_times": ["relaxation with r²SCAN+rVV10 in our DFT code (3 atoms): 8 s on 8 vCPUs (AMD EPYC).", "starting structures, relaxed by the learned potential PET-MAD-S 1.6 (79 atoms): 58 s on 4 vCPUs (AMD EPYC).", "r²SCAN+rVV10 relaxations in our DFT code, with searches for lower electronic states, 33 runs (79 to 80 atoms): 139 to 2,308 s each on 16 vCPUs (AMD EPYC, Intel Xeon).", "a search for resting places and paths, by the learned potential PET-MAD-S 1.6 (80 atoms): 1,460 s on 8 vCPUs (AMD EPYC).", "r²SCAN+rVV10 climbing elastic band in our DFT code, with a search for lower electronic states at its top, 6 runs (80 atoms): 2,199 to 9,978 s each on 16 vCPUs (AMD EPYC).", "single points in our DFT code, with searches for lower electronic states, by r²SCAN+rVV10, rev-vdW-DF2, RPBE, 5 runs (1 to 80 atoms): 174 to 2,230 s each on 16 vCPUs (AMD EPYC, Intel Xeon).", "HSE06+rVV10 single point in our DFT code, started from r²SCAN+rVV10's, with searches for lower electronic states, 5 runs (1 to 80 atoms): 36 to 135 s each on one H200.", "single points in our DFT code, with searches for lower electronic states, by r²SCAN+rVV10 (79 atoms): 215 s on 16 vCPUs (AMD EPYC).", "r²SCAN+rVV10 relaxation of the solid metal in our DFT code (2 atoms): 12 s on 8 vCPUs (AMD EPYC)."]}